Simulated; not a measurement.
{"formula": "W2O2Te3Se4Cl8", "space_group": "Cc", "property": "electric field gradients and quadrupole couplings", "method": {"name": "r²SCAN+U+rVV10 (U = 3 eV on W)", "program": "dft", "known_error": "In our tests on 74 crystals, none a known magnet or with a U, 83 quadrupole couplings lay typically 10% from the measured ones, but small ones can be far off, and in four salts with nearly degenerate d orbitals Fe's Mössbauer splittings were mostly 1.6 to 3 times too large."}, "notes": ["The gradients are for atoms at rest. Vzz is the tensor's principal value of largest size. A coupling is the size of eQVzz/h, for the isotope's tabulated quadrupole moment Q (Stone, IAEA, INDC(NDS)-0833, 2021). A site's number counts its element's sites in the structure's order.", "Spin–orbit coupling is left out, which can move the gradients at and beside W and Te. In our tests it moved some heavy elements' by next to nothing, and Bi's in Bi₂Se₃ by over half.", "We haven't compared a gradient at W1 and W2 with measurement, so the known error doesn't cover it.", "The gradients are those of the magnetic state, whose order, uneven filling of the orbitals or slight distortion can give a site a gradient or an asymmetry that the structure's symmetry forbids. Where it makes a site's atoms differ, the largest is given. An NQR line leaves out the hyperfine field of that order, which would split it.", "The remaining notes are on the crystal's structure and ground state.", "The magnetic orders were compared without spin–orbit coupling, which is strong on W, and can change which is lowest.", "r²SCAN+U+rVV10 can choose the wrong magnetic order, or give one to a crystal that really has none.", "A U can give moments to a compound with one d electron that really has none, as it does the metal SrVO₃, and VO₂, whose ions really pair."], "caution": "The crystal's structure or ground state is in some doubt; see the notes after the results.", "structure": {"cell": {"a": 12.016, "b": 10.734, "c": 15.437, "beta": 100.83}, "sites": [["W", "4a", 0, 0.0139, 0], ["W", "4a", 0.01, 0.0161, 0.7512], ["O", "4a", 0.0048, 0.0017, 0.1136], ["O", "4a", 0.0062, 0.026, 0.8638], ["Te", "4a", 0.0067, 0.4106, 0.86], ["Te", "4a", 0.061, 0.3582, 0.1643], ["Te", "4a", 0.4472, 0.1402, 0.0549], ["Se", "4a", 0.1411, 0.4582, 0.5839], ["Se", "4a", 0.1447, 0.4343, 0.3232], ["Se", "4a", 0.3647, 0.0609, 0.8964], ["Se", "4a", 0.3678, 0.0416, 0.6369], ["Cl", "4a", 0.1114, 0.1682, 0.4913], ["Cl", "4a", 0.1249, 0.1912, 0.7408], ["Cl", "4a", 0.1632, 0.1475, 0.0171], ["Cl", "4a", 0.173, 0.1084, 0.2623], ["Cl", "4a", 0.3369, 0.3921, 0.9554], ["Cl", "4a", 0.348, 0.3547, 0.2006], ["Cl", "4a", 0.3844, 0.3075, 0.4746], ["Cl", "4a", 0.397, 0.3318, 0.7272]], "relaxed_in": "r²SCAN+U+rVV10 (U = 3 eV on W)", "starting_structure": "a measured one from the Crystallography Open Database"}, "values": {"sites": {"W1": {"Vzz_1e21_V_per_m2": -4.73, "asymmetry": 0.72}, "W2": {"Vzz_1e21_V_per_m2": -4.64, "asymmetry": 0.66}, "O1": {"Vzz_1e21_V_per_m2": 0.67, "asymmetry": 0.57, "isotope": "17O", "quadrupole_coupling_size_MHz": 0.412, "highest_NQR_line_MHz": 0.117}, "O2": {"Vzz_1e21_V_per_m2": 0.64, "asymmetry": 0.11, "isotope": "17O", "quadrupole_coupling_size_MHz": 0.398, "highest_NQR_line_MHz": 0.119}, "Te1": {"Vzz_1e21_V_per_m2": -90.4, "asymmetry": 0.32}, "Te2": {"Vzz_1e21_V_per_m2": -35.0, "asymmetry": 0.46}, "Te3": {"Vzz_1e21_V_per_m2": -35.2, "asymmetry": 0.47}, "Se1": {"Vzz_1e21_V_per_m2": -54.4, "asymmetry": 0.3}, "Se2": {"Vzz_1e21_V_per_m2": -54.0, "asymmetry": 0.48}, "Se3": {"Vzz_1e21_V_per_m2": -53.9, "asymmetry": 0.48}, "Se4": {"Vzz_1e21_V_per_m2": -54.4, "asymmetry": 0.29}, "Cl1": {"Vzz_1e21_V_per_m2": 12.4, "asymmetry": 0.53, "Vzz_axis": "towards a neighbouring W", "isotope": "35Cl", "quadrupole_coupling_size_MHz": 24.6, "highest_NQR_line_MHz": 12.8}, "Cl2": {"Vzz_1e21_V_per_m2": 13.4, "asymmetry": 0.38, "Vzz_axis": "towards a neighbouring W", "isotope": "35Cl", "quadrupole_coupling_size_MHz": 26.5, "highest_NQR_line_MHz": 13.6}, "Cl3": {"Vzz_1e21_V_per_m2": 13.5, "asymmetry": 0.06, "Vzz_axis": "towards a neighbouring W", "isotope": "35Cl", "quadrupole_coupling_size_MHz": 26.7, "highest_NQR_line_MHz": 13.4}, "Cl4": {"Vzz_1e21_V_per_m2": 13.5, "asymmetry": 0.26, "Vzz_axis": "towards a neighbouring W", "isotope": "35Cl", "quadrupole_coupling_size_MHz": 26.7, "highest_NQR_line_MHz": 13.5}, "Cl5": {"Vzz_1e21_V_per_m2": 13.3, "asymmetry": 0.31, "Vzz_axis": "towards a neighbouring W", "isotope": "35Cl", "quadrupole_coupling_size_MHz": 26.3, "highest_NQR_line_MHz": 13.4}, "Cl6": {"Vzz_1e21_V_per_m2": 13.9, "asymmetry": 0.08, "Vzz_axis": "towards a neighbouring W", "isotope": "35Cl", "quadrupole_coupling_size_MHz": 27.4, "highest_NQR_line_MHz": 13.7}, "Cl7": {"Vzz_1e21_V_per_m2": 13.3, "asymmetry": 0.34, "Vzz_axis": "towards a neighbouring W", "isotope": "35Cl", "quadrupole_coupling_size_MHz": 26.2, "highest_NQR_line_MHz": 13.3}, "Cl8": {"Vzz_1e21_V_per_m2": 12.4, "asymmetry": 0.54, "Vzz_axis": "towards a neighbouring W", "isotope": "35Cl", "quadrupole_coupling_size_MHz": 24.5, "highest_NQR_line_MHz": 12.8}}}, "ground_state": {"method": "r²SCAN+U+rVV10", "program": "dft", "energy_above_hull_meV_per_atom": 0, "magnetic_order": "ferromagnetic", "kind_of_order_is_decided_in_this_method": false}, "notes_on_the_results": {"notes": ["By Löwdin's projections, Cl3's p orbital along the axis of Vzz holds 1.67 electrons, and the two across it 1.89 each on average; Cl4's p orbital along the axis of Vzz holds 1.65 electrons, and the two across it 1.87 each on average; Cl6's p orbital along the axis of Vzz holds 1.67 electrons, and the two across it 1.89 each on average. These counts move charge from anions to cations, so they compare only between sites with like neighbours, and to about 0.03 electron. In our tests such counts followed large changes of a gradient, but not always those of about 10%.", "The remaining notes are on the crystal's structure and ground state.", "The magnetic order is undecided, since the lowest states are too close to rank with confidence.", "The gap depends on the order: in r²SCAN+U+rVV10 and on the same k-points, another state, with opposed spins and no net moment, has a gap that is 0.07 eV wider.", "The electrons with a U may settle in several states, and this is the lowest that a search found in this cell.", "The ground state's band edges weren't searched for again with spin–orbit coupling, so its gap with that may be too wide.", "The gap in r²SCAN+U+rVV10 may be too narrow, but a U on Mo or W can also open a gap in a crystal that is really a metal."]}, "run_times": {"this_property": ["r²SCAN+U+rVV10 single point with electric field gradients (38 atoms, 48 k-points, spin-polarised): 3.7 min on 16 vCPUs (AMD EPYC).", "r²SCAN+U+rVV10 single point (38 atoms, 48 k-points, spin-polarised): 4.5 min on 16 vCPUs (AMD EPYC).", "Together these used 2.2 vCPU-hours."]}}